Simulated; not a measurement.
{"film": "amorphous In–Ga–Zn oxide (In:Ga:Zn = 2:1:1)", "defect": "one H in an oxygen vacancy", "method": "Plane-wave PAW DFT in VASP 6.6.1, with the potentials In_d, Ga_d_GW, Zn, O and H, at 450 eV, in a periodic amorphous cell of about 72 metal atoms, made self-consistent at the one k-point (¼, ¼, ¼). Each run begins with a rough one in PBEsol, which in a charged cell gives a BRMIX warning, as it starts from neutral atoms. Every run is a single point at a structure that r²SCAN relaxed in our DFT code, in a cell that a learned potential had quenched. A defect's structure is a minimum from a search about one site. It needn't be the lowest there, nor its charge the stable one. The cell has one defect for about 100 O, and a uniform background cancels any charge. Its O are matched to the perfect film's by the least movement, which also names any vacant site, and a distance from the defect is from the nearest of that site and its H. r²SCAN and LAK are meta-GGAs, and HSE06 is a screened hybrid. A shift is a core electron's binding energy, as XPS sees it, less its element's mean in the perfect cell. An initial-state shift has no hole, and is that of the depth of r²SCAN's 1s level, for the metals too. A shift with the hole comes from the cost in total energy of taking an electron from one atom's O 1s, In 3d, Ga 2p or Zn 2p shell and out of the cell, while the valence electrons relax, without spin, and the atoms and the other core electrons are held. That cost less the 1s level's depth is set against its mean over eight O, or two atoms of that metal, drawn at random from the perfect cell, and the difference is added to the initial-state shift. A defect's cell is aligned with the perfect one on the levels of the half of the atoms that lie furthest from the defect. The atoms described are any hydroxyl's O, the nearest metal to any H on metal and, where electrons are trapped, the nearby metal or pair of metals whose spheres gain most s electrons in r²SCAN. Beside an H, those must also match the metals that hold the electrons in our DFT code. If that leaves no O or no metal, the most changed one is added, which is that within 4 Å whose 1s level the defect moves most, up or down. In, Ga and Zn count as bonded to O within 2.65, 2.35 and 2.5 Å, and to H within 2.45, 2.2 and 2.25, and H to O within 1.3.", "film's_making": "The film is modelled by 8 cubic, periodic and stoichiometric cells of 171 atoms, with no surface and no hydrogen of their own. A learned potential cooled each from a melt, at 10 K/ps from 1,900 to 700 K, at no pressure. r²SCAN relaxed the cells to zero pressure, though a cube keeps a shear stress of about 1 GPa, and aged them: it put a vacancy (neutral, and +2) or a proton at each O, or a hydride beside each metal atom, relaxed, undid that and relaxed again, and kept any form that was over 0.04 eV lower with no O–O or metal–metal bond. A wider search can still find lower ones. A sputtered or ALD film isn't made so, and its structure may differ.", "known_errors": "An initial-state shift can have the wrong sign beside a defect: in our first 450 or so defects, r²SCAN's hole added 0.4 to 1.0 eV at a hydroxyl, and took 0.3 to 1.0 eV from a metal with trapped electrons, 0.2 ± 0.1 from a hydride's metal and 0.1 ± 0.2 from an O beside a vacancy. Beside a charged defect that was alone, with no free carriers, the shifts would be roughly 0.2 eV higher for each positive charge and lower for each negative one, which can be 100% of them, and that isn't added. The few drawn atoms leave the zero of the shifts with a hole unsure by about 0.04 eV, or 8% of a shift of 0.5 eV. In five defects' cells, a cutoff of 600 eV or four k-points moved r²SCAN's shifts by at most 0.01 eV, or 2% of their mean size. Between gases, such shifts were within about 5% of those of PySCF with all electrons, though each metal had only two or three gases. No larger cell was tried, and no second code has repeated a film.", "lab_check": "Against hydroxyls' measured O 1s shifts in eight crystalline hydroxides and oxyhydroxides, r²SCAN's were 14% (0.16 eV) off on average, mostly too small, which passes our bar of 25%. LAK's and HSE06's were 12% off. In amorphous InGaZnO₄, ZnGa₂O₄ and ZnAl₂O₄, seven separations of O 1s from a metal's line, less the same in that metal's own oxide, were 92% (0.23 eV) off in r²SCAN, which misses that bar, though the sources themselves scatter by 0.1 to 0.3 eV. The shifts of metal–metal bonds in GaSe and InSe had the right sign and were 33% too small, but are too few for a test. No shift at a vacancy or a hydride was checked.", "series": "XPS shifts: single H atoms in oxygen vacancies in amorphous In–Ga–Zn oxide (In:Ga:Zn = 2:1:1)", "cell": {"name": "cell 4, site 132, from a later search", "atoms_with_no_defect": "In36 Ga18 Zn18 O99", "side_Å": 13.0, "film's_density_g/cm³": 6.1}, "charge": "−1", "hydrogen_is": "H on metal", "metals_about_the_vacant_site_in_the_perfect_film": "InGaZn2", "atoms_within_4_Å_of_the_defect_or_described_below,_by_their_numbers_in_this_cell,_xyz_in_Å": "the vacant site: 0.51 -2.57 0.38; H 170: 0.00 0.00 0.00; Ga 38: 0.17 -4.10 0.43; In 10: 2.03 -2.42 -0.42; Zn 67: -0.91 -1.33 -0.92; In 19: -0.46 1.89 0.56; Zn 59: 1.43 0.30 -1.51; Zn 57: -0.26 -1.26 1.92; O 103: 0.67 2.06 -1.19; O 120: -1.87 -1.44 0.80; O 125: -1.17 0.69 2.18; O 165: 0.78 -1.42 -2.00; O 163: 1.08 -4.57 1.96; O 135: -1.48 -4.30 1.30; O 93: -1.62 -3.33 -1.38; O 78: 1.31 -0.36 2.59; O 134: 2.88 -0.47 -0.35; O 168: 0.20 -5.43 -0.93; In 25: 2.72 0.93 1.36; O 122: 1.19 2.28 1.91; O 86: -2.17 2.06 -1.20; O 137: -1.92 -0.88 -2.52; O 143: -0.57 -2.43 3.58; O 157: 3.86 -3.19 0.84; O 116: 3.14 -3.71 -1.65; In 21: -3.13 0.20 1.72; Ga 44: -0.69 -4.64 -2.36; In 30: -3.08 -3.12 0.63; In 2: 3.12 -4.53 2.31; Ga 43: -1.71 -4.06 3.14; In 16: 0.11 1.08 3.79", "about_this_form": ["A wider search in r²SCAN has since found a lower form at this site and charge.", "Its H is bonded as at charge +1, and metals nearby trap the two further electrons. Except in Ga-rich films with no In, such forms nearly always lie over their site's form at +1 in HSE06, even with the Fermi level at the conduction edge."], "atoms": [{"line": "O 1s of atom 168", "is": "the most changed O within 4 Å", "neighbours_(and_how_many_O_each_metal_has)": "Ga at 1.86 Å (4 O), Ga at 1.90 Å (3 O), Zn at 1.99 Å (4 O)", "from_the_defect_Å": 3.15, "in_the_perfect_film": "Ga at 1.87 Å (4 O), Ga at 1.89 Å (4 O), Zn at 2.05 Å (4 O)", "moved_from_there_Å": 0.18, "initial-state_shift_in_r²SCAN_eV": 0.16, "of_which_the_change_from_the_perfect_film_eV": -0.42, "shift_with_the_hole_eV": {"r²SCAN": 0.26, "LAK": 0.27, "HSE06": 0.25}}, {"line": "Zn 2p of atom 67", "is": "the nearest metal to an H on metal", "neighbours": "O at 1.94, 1.97, 2.01 and 2.17 Å; H at 1.85 Å; nearest metal Zn at 2.91 Å", "from_the_defect_Å": 1.85, "in_the_perfect_film": "O at 1.97, 2.00, 2.04, 2.05 and 2.09 Å; nearest metal Zn at 2.90 Å", "moved_from_there_Å": 0.31, "initial-state_shift_in_r²SCAN_eV": 0.11, "of_which_the_change_from_the_perfect_film_eV": 0.4, "shift_with_the_hole_eV": {"r²SCAN": -0.24, "LAK": -0.24, "HSE06": -0.28}}, {"line": "In 3d of atom 10", "is": "a metal with a share of the trapped electrons", "neighbours": "O at 2.10, 2.13, 2.25 and 2.35 Å; nearest metal Ga at 2.65 Å", "from_the_defect_Å": 1.73, "in_the_perfect_film": "O at 2.02, 2.06, 2.07, 2.21 and 2.22 Å; nearest metal Zn at 2.92 Å", "moved_from_there_Å": 0.34, "s_electrons_gained_in_r²SCAN": 0.11, "initial-state_shift_in_r²SCAN_eV": 0.14, "of_which_the_change_from_the_perfect_film_eV": 0.12, "shift_with_the_hole_eV": {"r²SCAN": -0.31, "LAK": -0.34, "HSE06": -0.34}}, {"line": "Ga 2p of atom 38", "is": "a metal with a share of the trapped electrons", "neighbours": "O at 1.84, 1.87 and 1.90 Å; nearest metal In at 2.65 Å", "from_the_defect_Å": 1.56, "in_the_perfect_film": "O at 1.82, 1.83, 1.87 and 1.87 Å; nearest metal Ga at 2.98 Å", "moved_from_there_Å": 0.36, "s_electrons_gained_in_r²SCAN": 0.07, "initial-state_shift_in_r²SCAN_eV": 0.0, "of_which_the_change_from_the_perfect_film_eV": 0.07, "shift_with_the_hole_eV": {"r²SCAN": -0.49, "LAK": -0.56, "HSE06": -0.51}}], "other_atoms_within_4_Å": {"columns": "the atom (and its neighbours), its distance from the defect in Å, its initial-state shift in r²SCAN, and the change in that from the perfect film, in eV", "rows": ["In 19 (5 O and 1 H, was 6 O) 2.02 -0.08 0.10", "Zn 59 (4 O and 1 H, was 4 O) 2.10 -0.16 -0.16", "Zn 57 (4 O) 2.17 0.47 0.41", "O 103 (In2Zn2) 2.47 -0.04 -0.33", "O 120 (In2Zn2) 2.49 0.01 0.14", "O 125 (In3Zn, was In3) 2.57 -0.22 0.12", "O 165 (In2Zn2) 2.58 -0.15 -0.23", "O 163 (In2Ga) 2.61 -0.41 0.08", "O 135 (InGa2) 2.79 -0.22 -0.13", "O 93 (In2GaZn, was InGaZn) 2.86 -0.07 0.06", "O 78 (In2Zn2) 2.92 -0.23 -0.04", "O 134 (In3Zn) 2.94 -0.14 -0.23", "In 25 (6 O) 3.18 0.30 0.09", "O 122 (In3Zn, was In2Zn) 3.20 -0.26 0.10", "O 86 (In4) 3.22 0.06 0.03", "O 137 (In3Zn) 3.29 -0.32 -0.06", "O 143 (In2GaZn) 3.38 0.32 -0.05", "O 157 (In3Ga) 3.44 0.05 -0.18", "O 116 (InGa2) 3.51 -0.18 -0.27", "In 21 (5 O) 3.57 0.27 0.40", "Ga 44 (4 O) 3.63 -0.17 -0.07", "In 30 (6 O, was 5 O) 3.64 0.07 -0.17", "In 2 (6 O) 3.79 -0.82 -0.08", "Ga 43 (5 O) 3.84 -0.14 -0.06", "In 16 (6 O, was 5 O) 3.94 0.05 -0.09"]}, "initial-state_shifts_in_r²SCAN_of_the_cell's_98_O": {"mean_change_from_the_perfect_film_of_the_16_within_4_Å_eV": -0.09, "greatest_eV": {"here": 0.82, "at_the_same_sites_in_the_perfect_film": 0.82}, "number_over_+0.8_eV": {"here": 1, "at_the_same_sites_in_the_perfect_film": 1}}, "rough_addition_to_the_shifts_beside_the_defect_if_it_were_alone,_with_no_background_or_free_carriers,_as_a_point_charge_in_the_film's_calculated_static_permittivity_eV": -0.19, "mean_seconds_for_one_hole_on_16_vCPUs,_with_the_last_two_starting_from_r²SCAN's_orbitals": {"the start in PBEsol": 346, "r²SCAN": 568, "LAK": 688, "HSE06": 3296}, "run_times": ["r²SCAN ground state, with core levels and field gradients, in VASP, 2 runs (171 atoms): 772 to 977 s each on 16 vCPUs (AMD EPYC).", "single points with a core hole in r²SCAN, then LAK, then HSE06, in VASP, 4 runs (171 atoms): 4,023 to 6,465 s each on 16 vCPUs (AMD EPYC, Intel Xeon).", "LAK ground state, with core levels and field gradients, in VASP (171 atoms): 759 s on 16 vCPUs (AMD EPYC).", "HSE06 ground state, with core levels and field gradients, in VASP (171 atoms): 3,459 s on 16 vCPUs (AMD EPYC)."]}